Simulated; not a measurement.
{"formula": "FeRuRhGe", "space_group": "F-43m", "property": "optical response and colour of a metal", "method": {"name": "r²SCAN", "program": "dft", "known_error": "In our tests on 21 metals, its reflectance near 633 nm missed the measured one by 4 percentage points in the median, but by 19 to 28 in copper, TiN and AuAl₂, and in an earlier test by 38 in VN."}, "notes": ["The spectrum is that of independent particles, without local fields or spin–orbit coupling. The free electrons' damping isn't calculated, but taken as 0.1 eV. The transitions between bands are smeared by 0.1 eV, and their lifetimes, which would smooth peaks and dips, are left out.", "A reflectance is a flat surface's at normal incidence, and the colour is that of its mirror reflection in daylight. They and ε are means over polarisations. The film is free-standing and has that mean ε, and the sunlight is AM1.5G. The sphere is far smaller than the wavelength, and a value for a range is a mean over photon energy.", "These are the figures of the magnetic order that is given, and can change much with that order. The plasma energy and colour can be far off if the moments are false.", "The lowest plasmon is taken as the first energy at which ε₁ rises through zero with an ε₂ under 2, or under 5 if that zero is sharp. The strongest peak of energy loss can lie far higher. Over 8 eV ε₁ often grazes zero, so the plasmon can be many eV wide, and another zero could have counted. Its energy hasn't been tested against measurement.", "The remaining notes are on the crystal's structure and ground state.", "r²SCAN puts the magnetic metals Cr, Fe and Co too low in energy beside many of their compounds, so one that has been made can seem unstable, most of all where that element is among its competing phases.", "r²SCAN can give a metal moments that are too large, or that the real one lacks, and can choose the wrong order."], "caution": "The crystal's structure or ground state is in some doubt; see the notes after the results.", "values": {"unscreened_plasma_energy_of_free_electrons_eV": 4.13, "lowest_plasmon_eV": 19.99, "interband_onset_eV": null, "reflectance_percent": {"450 nm": 59, "550 nm": 52, "633 nm": 55, "650 nm": 54}, "permittivity_at_633_nm": {"ε1": 14, "ε2": 28}, "interband_ε2": {"0.5 eV": 8.5, "0.75 eV": 12, "1 eV": 16, "1.25 eV": 15, "1.5 eV": 19, "2 eV": 28, "3 eV": 19, "5 eV": 8.2}, "colour_CIELAB": {"L*": 78, "a*": 3, "b*": -5, "C*": 6}, "sunlight_absorbed_by_an_opaque_piece_percent": 47, "daylight_through_a_10_nm_film_percent": 16, "absorption_of_a_small_sphere_in_water_um2_per_um3": {"400 to 700 nm": 9.1, "700 to 1350 nm": 3.5}, "mean_interband_ε2_from_800_to_2500_nm": 14}, "structure": {"cell": {"a": 5.983}, "sites": [["Fe", "4a", 0, 0, 0], ["Ru", "4c", 0.25, 0.25, 0.25], ["Rh", "4d", 0.75, 0.75, 0.75], ["Ge", "4b", 0.5, 0.5, 0.5]], "relaxed_in": "r²SCAN", "starting_structure": "a calculated one from the Alexandria database"}, "ground_state": {"method": "r²SCAN", "program": "dft", "energy_above_hull_meV_per_atom": 2, "magnetic_order": "ferromagnetic"}, "notes_on_the_results": {"notes": ["The mean ε₁ first rises through zero at 0.72 eV, but with an ε₂ of 15 that is too damped to count as a plasmon. The lowest zero that is sharp, or has little loss, is the plasmon at 19.99 eV.", "Up to 8 eV, the mean ε₂ of the transitions between bands has local peaks of 28 at 2.0 eV and 31 at 2.6 eV. It is already over 1 at 0.3 eV, the lowest energy that is looked at, so no onset is given. A clear window, in which it stays under 1 just above the plasmon, is looked for only where the plasmon lies under 5 eV.", "Between 0.5 and 5 eV, a small sphere of it in water absorbs with its most prominent peak at 0.69 eV, where its cross-section for each volume is 4.9 μm² per μm³ and ε is −2.8 + 15i. By 5 eV that cross-section has risen further, to 58. The sphere's plasmon needs ε₁ near −3.5 and a small ε₂.", "The remaining notes are on the crystal's structure and ground state.", "The ground state leaves out spin–orbit coupling, which is strong on Ru, and can change or remove the moments, and with them the order and any gap."]}, "run_times": {"this_property": ["r²SCAN single point with independent-particle optics (4 atoms, 16×16×16 k-mesh, 68 bands, k·p interpolation between the k-points, spin-polarised): 67 s on 4 vCPUs (AMD EPYC)."]}}